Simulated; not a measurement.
{"material": "amorphous Y₆₃Sc₂₁Zr₉Hf₇ oxynitride with 25% N", "nominal_atomic_percent": {"Hf": 2.91, "N": 14.6, "O": 43.81, "Sc": 8.73, "Y": 26.2, "Zr": 3.74}, "how_its_cells_were_made": "The learned potential PET-MAD-S 1.6 cooled 6 melts of about 100 atoms (starting temperature 3900 to 4200 K) at 86 to 270 K/ps, with its pressure corrected to DFT's, to 45% of their starting temperature, and then to 300 K in a few ps. VASP, in r²SCAN+rVV10 without spin, then relaxed each glass's atoms and volume at 0 K. Springs kept the hot anions from pairing. So fast a quench leaves more disorder than a real glass has, and the composition may really crystallise or unmix.", "cell": "Number 5 of 6. One cell's values scatter about the glass's.", "atoms_in_the_cell": {"Hf": 3, "N": 15, "O": 44, "Sc": 9, "Y": 26, "Zr": 4}, "structure": {"method": "A learned potential's quench, last relaxed in r²SCAN+rVV10 by our DFT code.", "cubic_cell_side_angstrom": 11.249, "positions_angstrom": {"Hf": [[9.7, 9.74, 9.6], [6.47, 10.42, 8.47], [10.36, 9.52, 6.54]], "N": [[8.08, 1.85, 4.63], [0.26, 2.64, 1.62], [1.09, 5.7, 0.96], [5.53, 10.48, 4.13], [7.04, 3.28, 7.52], [9.93, 2.61, 10.37], [11.19, 8.56, 1.9], [5.79, 0.69, 7.28], [0.7, 8.27, 7.31], [3.86, 1.39, 5.15], [9.28, 8.33, 8.17], [10.78, 8.31, 4.94], [6.0, 1.96, 2.55], [6.22, 6.2, 7.73], [3.09, 2.59, 2.09]], "O": [[9.9, 5.49, 10.19], [1.16, 3.09, 7.34], [8.26, 11.08, 8.97], [10.68, 10.88, 0.03], [7.88, 6.74, 4.59], [6.55, 4.87, 1.98], [9.97, 0.05, 2.84], [0.35, 8.51, 10.18], [5.17, 2.69, 10.7], [9.0, 6.29, 1.74], [3.3, 6.3, 6.3], [0.28, 11.1, 5.57], [5.87, 4.14, 4.93], [7.31, 5.0, 10.2], [5.26, 11.13, 9.94], [4.58, 10.97, 1.45], [0.7, 5.75, 6.68], [6.02, 8.61, 9.43], [3.26, 8.07, 9.41], [9.41, 5.38, 7.4], [0.83, 5.9, 3.94], [8.66, 2.75, 1.97], [1.27, 5.67, 9.34], [8.54, 10.34, 5.88], [2.2, 0.64, 7.93], [1.84, 2.33, 10.28], [8.03, 9.06, 2.96], [5.97, 9.25, 6.85], [5.49, 8.18, 1.25], [10.98, 10.69, 8.32], [5.42, 7.51, 3.98], [2.48, 10.74, 10.54], [3.3, 9.4, 6.74], [8.82, 8.58, 11.08], [4.04, 3.24, 7.85], [8.03, 0.11, 1.03], [9.32, 4.36, 4.38], [2.71, 8.23, 0.93], [1.77, 10.95, 2.1], [2.34, 8.39, 3.92], [3.32, 5.41, 2.72], [9.9, 2.4, 7.37], [0.78, 2.95, 4.51], [3.95, 5.27, 10.52]], "Sc": [[1.77, 6.96, 2.43], [10.91, 6.75, 8.23], [9.28, 9.74, 1.53], [4.63, 10.76, 5.97], [2.5, 6.6, 10.66], [5.31, 2.53, 6.43], [9.78, 1.41, 0.71], [1.54, 3.96, 2.77], [1.85, 1.45, 0.98]], "Y": [[3.7, 1.43, 9.28], [8.46, 4.5, 0.69], [4.59, 7.75, 7.66], [5.6, 4.37, 9.06], [4.54, 4.09, 1.13], [0.46, 4.03, 10.86], [10.53, 7.07, 0.32], [4.42, 5.74, 4.52], [4.46, 9.27, 10.93], [6.95, 7.11, 2.34], [10.79, 4.07, 6.07], [0.2, 1.54, 8.78], [7.63, 7.11, 9.25], [7.16, 8.75, 5.12], [10.19, 2.16, 3.57], [7.5, 5.21, 6.23], [8.84, 3.81, 8.82], [0.47, 9.98, 3.66], [8.15, 1.24, 6.76], [4.28, 9.08, 2.88], [1.9, 9.7, 8.44], [2.39, 4.77, 7.74], [6.13, 0.96, 0.44], [9.93, 6.6, 3.76], [1.79, 1.45, 5.92], [7.51, 0.1, 3.37]], "Zr": [[1.4, 7.43, 5.64], [7.21, 3.3, 3.51], [1.18, 9.67, 0.53], [4.27, 1.12, 3.13]]}}, "density": {"method": "The volume that VASP's r²SCAN+rVV10 gave after the learned potential's quench.", "known_error": "It was 4% from the measured density (root mean square) in 45 oxide glasses and dense films.", "g_per_cm3": 5.29}, "thermal_conductivity": {"method": "Calculated by the harmonic theory of Allen and Feldman, in r²SCAN+rVV10 without spin, by our plane-wave PAW DFT code. That relaxed the cell's atoms again at its volume, to 0.003 eV/Å, and found its force constants by perturbation theory, at 500 eV and Γ. They were interpolated to 4×4×4 wavevectors, with the long-ranged forces of the Born charges. A mode's diffusivity sums its couplings to the others by the heat flux, and we gave that sum's delta function a Gaussian's standard deviation of 1 meV, which is four spacings of the lower half of the modes. The modes have Bose–Einstein statistics, and the structure is frozen at every temperature. Anharmonicity, the long free paths of sound waves, any electrons' heat and a film's interfaces are left out.", "known_error": "It usually reads low, and it failed its check on films. For about 55 bulk oxide glasses at room temperature, it gave a median 0.8 of the measured value, and 0.65 to 1.1 for eight in ten. About a quarter of those were measured as diffusivities, which we multiplied by our own heat capacities. For 19 oxide and nitride films the median was 0.8 too, but that range was 0.5 to 1.6, and it predicted the changes between one laboratory's films no better than assuming none. In–Zn and In–Ga–Zn oxides read 0.45 to 0.75, and no oxide of Hf or Zr could be checked. Other temperatures are nearly unchecked, and the cold values can be much lower still, as Si₃N₄'s was at 100 K.", "at_300_k_w_per_m_k": 0.938, "along_x_y_and_z_at_300_k_w_per_m_k": [0.913, 0.937, 0.964], "by_temperature_w_per_m_k": {"100 K": 0.49, "150 K": 0.676, "200 K": 0.8, "250 K": 0.882, "300 K": 0.938, "400 K": 1.0, "500 K": 1.04, "600 K": 1.06}}, "dielectric_response": {"method": "Perturbation theory in r²SCAN+rVV10 by our DFT code, on a shifted 2×2×2 mesh, with the ions' part from the harmonic modes at Γ. One soft mode can dominate that part in a cell.", "known_error": "These weren't themselves checked against measurements. In 356 oxide cells both constants were a median 2% above those of a method in VASP, whose static constant erred by about 25% against measured oxides. That one was 1.6 to 1.8 times too high for five of nine films with much La or Zr, and only 0.4 to 0.6 of the four highest measured constants, those of Nb₂O₅, SrTa₂O₆, LaLuO₃ and a bismuth borate.", "electronic_dielectric_constant": 4.82, "static_dielectric_constant": 22.6, "mean_born_charges_e": {"Hf": 4.61, "N": -3.14, "O": -2.59, "Sc": 3.47, "Y": 3.73, "Zr": 4.72}}, "notes_on_the_results": {"remarks": ["2 of the 6 melts showed Bragg peaks at first, and ended amorphous only when cooled again, faster."]}, "run_times": ["r²SCAN+rVV10 relaxation, perturbation theory with a field and Allen–Feldman sums in our DFT code (101 atoms): 627 s on 16 vCPUs (AMD EPYC)."]}